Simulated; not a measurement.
{"formula": "Ba2CrPaS6", "space_group": "P2_1/c", "property": "Bader charges", "method": {"name": "r²SCAN, with Bader's analysis of the density", "program": "our DFT code", "known_error": "In our tests on over 100 crystals, our DFT code's and VASP's mean charges of an element differed by 0.01 e in the median, and by about 0.3 e at most, in perchlorates, where our DFT code's match a calculation with all the electrons."}, "notes": ["A Bader charge is not an oxidation state: in a salt it's usually smaller, and in an alloy it also counts how the atoms share the space.", "Our own script averages the atoms' charges, and gives any maximum of the density on a bond between two like atoms of a non-metal or metalloid to those atoms.", "The values leave out spin–orbit coupling.", "The remaining notes are on the crystal's structure and ground state.", "Few compounds of Pa have been made, so a missing competing phase is likelier than usual.", "r²SCAN can choose the wrong magnetic order, or give one to a crystal that really has none."], "caution": "The crystal's structure or ground state is in some doubt; see the notes after the results.", "structure": {"cell": {"a": 7.053, "b": 7.015, "c": 12.171, "beta": 125.25}, "sites": [["Ba", "4e", 0.2435, 0.0269, 0.7485], ["Cr", "2a", 0, 0, 0], ["Pa", "2d", 0.5, 0, 0.5], ["S", "4e", 0.1871, 0.2332, 0.4732], ["S", "4e", 0.2389, 0.714, 0.4731], ["S", "4e", 0.292, 0.0017, 0.2401]], "relaxed_in": "r²SCAN", "starting_structure": "a calculated one from the Alexandria database"}, "values": {"mean_charges_e": {"Ba": 1.54, "Cr": 1.45, "Pa": 2.29, "S": -1.14}, "mean_basin_volumes_Å3": {"Ba": 26.6, "Cr": 9.7, "Pa": 18.1, "S": 27.5}}, "ground_state": {"method": "r²SCAN", "program": "our DFT code", "energy_above_hull_meV_per_atom": 0, "magnetic_order": "antiferromagnetic"}, "notes_on_the_results": {"notes": ["The remaining notes are on the crystal's structure and ground state.", "Without a U, the gap in r²SCAN of a compound with moments on an open d shell can be several times too narrow."]}, "run_times": {"this_property": ["Our DFT code, r²SCAN single point with Bader charges (20 atoms, 90 k-points, spin-polarised): 63 s on 16 vCPUs (AMD EPYC)."]}}